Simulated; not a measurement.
{"formula": "Y2Ni3", "space_group": "Immm", "property": "orbital make-up of the electronic states", "method": {"name": "r²SCAN, with Löwdin's projections of the states", "program": "our DFT code", "known_error": "In our tests on 61 crystals, our DFT code and VASP agreed within 0.05 eV on a centre and 1 point on a share nine times in ten, but another choice of orbitals often changes a share by 10 to 60% of itself, and typically moves a centre by 0.1 eV, or by 0.3 for an early metal's d and 0.7 for a metal's p."}, "notes": ["Our DFT code projects the states on free atoms' orbitals, made orthogonal by Löwdin's method, and our own script averages over energy, so counts and shares are approximate.", "A shell's centre is the mean energy of the middle 80% of its filled states, over all its element's atoms, and its marks are the means around their 10% and 90% points. Its count includes its share of the bonds, so a formally empty shell has one too.", "Energies are from the Fermi level, and states are counted down to −12 eV, or −17 for Y 4d. A shell may have gaps between its marks, so its centre is a mean and needn't be a level. Weight in a distant band can pull a mark far out, and the centre too.", "Densities of states are of both spins, and are converged to about 5%, except beside narrow peaks and in dips. Those at the Fermi level are averaged over about 0.1 eV, so beside a steep edge they take in its tail.", "The rest of the states lies in shells that aren't named, such as most elements' outer s, or in no orbital, as between the atoms. Most metals' empty p shells aren't projected on, so their neighbours' counts and shares take in part of that weight.", "The d shell of Y is wide enough to take in part of the neighbours' states, so its weight in the filled states and at the Fermi level can be too high."], "caution": "The crystal's structure or ground state is in some doubt; see the notes after the results.", "values": {"filled_shells": {"Y 4d": {"electrons_per_atom": 2.2, "centre_eV": -2.3, "lower_mark_eV": -4.1, "upper_mark_eV": -0.4}, "Ni 3d": {"electrons_per_atom": 8.9, "centre_eV": -1.9, "lower_mark_eV": -3.0, "upper_mark_eV": -0.8}}, "states_at_the_fermi_level_per_eV_per_atom": 0.97, "mean_states_per_eV_per_atom_in_ranges_from_the_fermi_level": {"−1.5 to 0 eV": 1.44, "−0.3 to 0 eV": 0.97, "0 to 0.3 eV": 0.82, "0 to 1.5 eV": 0.77}, "shares_at_the_fermi_level_percent": {"Ni 3d": 47, "Y 4d": 36, "the rest": 17}, "states_at_the_fermi_level_per_eV_per_atom_of_its_element": {"Y 4d": 0.87, "Ni 3d": 0.77}}, "structure": {"cell": {"a": 4.172, "b": 5.042, "c": 8.238}, "sites": [["Y", "4i", 0, 0, 0.3039], ["Ni", "2b", 0, 0.5, 0.5], ["Ni", "4g", 0, 0.2507, 0]], "relaxed_in": "r²SCAN", "starting_structure": "a calculated one from the Alexandria database"}, "ground_state": {"method": "r²SCAN", "program": "our DFT code", "energy_above_hull_meV_per_atom": 31, "magnetic_order": "ferromagnetic", "kind_of_order_is_decided_in_this_method": false}, "notes_on_the_results": {"notes": ["Within 1.5 eV of the Fermi level the density of states, per eV and atom and averaged over about 0.1 eV, is highest (2.48) at −1.00 eV. Within 1.5 eV of the Fermi level it is lowest (0.56) at −0.45 eV.", "The remaining notes are on the crystal's structure and ground state.", "Another structure of this formula, one built by analogy with a form of La₂Ni₃, in space group Cmce, lies 18 meV per atom below the crystal.", "The magnetic order is undecided, since the lowest states are too close to rank with confidence. DFT often gives a metal weak moments that the real one lacks, so this one's may not be real."]}, "run_times": {"this_property": ["Our DFT code, r²SCAN single point with density of states (5 atoms, 10×10×10 k-mesh, 18×18×18 k-mesh for the density of states, spin-polarised): 46 s on 16 vCPUs (AMD EPYC)."]}}